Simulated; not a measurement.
{"material": "amorphous SiO₂/largely crystalline HfO₂ with an oxide layer of 75% In and 25% Ho", "family": "dipole layers between amorphous silica and largely crystalline hafnia", "design": {"dopant": "Ho", "codopant": "In", "share": 75}, "added_cations_1e14_per_cm2": {"Ho": 1.81, "In": 5.44}, "method": "Learned potentials made this structure. NEP89 quenched the two films, and PET-MAD relaxed them, and then, with every mass set to 25 u, melted the middle of the stack at 5000 K, held it at 3200 K for 4.5 ps, cooled it to 1400 K in 9 ps and then to 100 K, and relaxed it. r²SCAN in our DFT code at 500 eV (PAW, Γ point, dipole correction) then relaxed it for up to 12 steps, towards 0.12 eV/Å. Atoms tagged 0 stayed where the potentials put them, and those tagged 2 moved as one body. The undoped stacks' and crystalline oxides' values were calculated beforehand in our DFT code, with the same PAW files. A threshold shift is the vacuum step of a blank, which is the same stack with a layer of HfO₂, less this stack's. The learned potential is poor for open 4f shells, so it melted Y in place of Ho, and only the DFT relaxation tells the two apart. There Ho is trivalent, with its 4f electrons held in the core, so their levels are left out of the gap.", "check_against_measurements": "This method missed its check: for six elements, differences between mean shifts were 0.32 V off, where 0.25 was allowed and predicting no change gives 0.44. That supports a large change's direction, and not its size. The other quantities are unchecked. No measured shift was compared for Ho. No measured shift was compared for In.", "limits": "There is no silicon channel, gate metal or fixed charge, and the layer was put at the interface by hand. The potentials have no explicit long-range electrostatics. PET-MAD's energies favour large dipoles more than r²SCAN's do, so it probably exaggerates differences between layers. The slab's free faces can set its gap. The melt's height is fixed by an assumed volume for each oxide, which the added thickness mostly repeats.", "note": "This is one small glass. Its step scatters from glass to glass by 0.6 to 1.2 V, depending on the layer, so only the mean of many is a prediction. A state's shares are as our DFT code divides it among the atoms, and another division would give other shares.", "caution": "Some of these results are doubtful; see the notes after them.", "zero_of_the_shifts": "The blank only adds HfO₂ to HfO₂, which should shift nothing, yet its vacuum step lies 0.26 ± 0.05 V from that of the stack with no layer, for an unknown cause. So the zero of these shifts is unsure by about that much, and those from the blank were mostly more negative than the measured ones. This layer's mean shift is negative from the blank and positive from the stack with no layer, so the calculation doesn't show which way it moves a threshold.", "threshold_shift_of_all_cells_V": {"mean": -0.193, "standard_error": 0.067, "cells": 126, "mean_from_the_stack_with_no_layer": 0.059}, "r2SCAN": {"vacuum_step_hafnia_less_silica_eV": 0.043, "slab_gap_eV": 2.588, "highest_filled_state_shares": {"O": 0.94, "Si": 0.0, "Hf": 0.05, "In": 0.01, "Ho": 0.0}, "lowest_empty_state_shares": {"O": 0.55, "Si": 0.07, "Hf": 0.01, "In": 0.36, "Ho": 0.01}, "threshold_shift_V": -1.897, "largest_force_left_eV_per_angstrom": 0.554, "dopants": {"Ho": {"effective_coordination_number": 5.21, "oxygen_bond_angstrom": 2.273, "share_of_its_oxygens_on_Si": 0.4, "share_of_its_oxygens_on_Hf": 0.6}, "In": {"effective_coordination_number": 4.58, "oxygen_bond_angstrom": 2.136, "share_of_its_oxygens_on_Si": 0.55, "share_of_its_oxygens_on_Hf": 0.36}}, "Si_O_Si_bridges": 40, "oxygens_on_one_Si": 16, "O_O_bonds": 0}, "structure_from_the_learned_potentials": {"cell_angstrom": [10.5, 10.5, 29.0], "elements": "O O O O O O O O O O Si O O Si O Si O Si Si Si O O Si O Si Si O O O O O O O O O Si Si Si Si O O O O Si Si Si Si O O O O O O Si O Si Si Si O Si Si O O O Si O O O O O O O Hf O O Hf O O O Hf Hf O Hf O Hf Hf Hf Hf O Hf O O Hf O O O Hf Hf Hf O O O O O O O O O O O O Hf Hf O Hf Hf O O O Hf O O Hf O O O O O Hf O O O O O O Hf O O Hf O O O O Hf In O O O O O O Ho O In In O In In In O Ho O O O", "tags": "00000010100110011001011100111000000101111111001101010010101110101011111111121122221111221121212211222221111222121122121111112121212212212211222211111111111111111111", "positions_angstrom": [[5.554, 1.892, 6.24], [6.562, 4.452, 5.732], [10.26, 9.547, 7.677], [0.335, 1.472, 8.796], [4.855, 10.169, 7.604], [3.696, 0.195, 5.264], [8.626, 4.756, 11.743], [0.95, 10.071, 5.35], [1.264, 8.965, 12.502], [6.982, 8.707, 7.705], [5.445, 3.518, 6.534], [4.299, 6.763, 13.52], [4.484, 0.547, 11.883], [2.313, 3.588, 6.168], [0.058, 5.784, 7.943], [3.645, 7.205, 9.73], [6.708, 6.361, 12.489], [0.138, 5.9, 6.328], [1.889, 1.726, 8.4], [4.492, 6.367, 15.09], [4.656, 7.613, 8.51], [2.518, 6.136, 9.189], [1.339, 8.646, 10.914], [0.392, 4.784, 10.194], [2.177, 0.62, 5.724], [10.296, 10.442, 9.006], [8.371, 3.852, 9.386], [3.057, 10.217, 13.939], [10.258, 2.745, 11.325], [8.821, 9.131, 5.647], [3.919, 3.954, 6.076], [5.776, 3.847, 8.124], [0.394, 7.495, 5.979], [2.238, 0.575, 7.332], [6.264, 9.827, 5.464], [5.696, 10.054, 11.479], [7.304, 8.705, 6.092], [4.021, 0.895, 13.418], [0.875, 6.078, 9.339], [0.535, 5.633, 15.793], [8.839, 10.384, 9.712], [6.358, 5.042, 10.381], [2.872, 8.457, 10.403], [5.26, 7.172, 12.329], [7.601, 5.665, 6.174], [6.919, 4.729, 8.928], [8.553, 10.094, 11.314], [5.726, 5.309, 15.175], [7.612, 5.646, 7.796], [4.558, 6.702, 10.966], [9.173, 5.46, 5.728], [9.631, 0.302, 12.226], [2.057, 3.175, 7.715], [10.387, 9.056, 6.135], [0.86, 9.942, 10.109], [5.102, 0.3, 6.12], [6.988, 4.828, 11.888], [5.566, 8.991, 8.47], [3.05, 2.291, 13.223], [1.51, 9.687, 13.979], [9.494, 4.026, 10.555], [7.103, 7.134, 5.637], [5.614, 8.75, 12.483], [1.957, 2.213, 5.301], [10.314, 5.223, 14.391], [1.336, 4.87, 5.818], [5.66, 9.498, 9.978], [10.434, 6.423, 13.31], [0.576, 3.803, 13.88], [0.512, 7.374, 10.265], [2.71, 1.825, 9.807], [7.102, 0.292, 11.688], [4.63, 2.595, 18.161], [1.088, 2.623, 16.398], [6.412, 9.18, 17.666], [1.202, 7.153, 22.204], [3.198, 3.886, 18.877], [6.047, 3.806, 19.088], [8.202, 5.788, 23.68], [9.952, 4.488, 23.309], [4.704, 1.904, 22.207], [4.704, 5.785, 23.676], [9.932, 6.175, 19.329], [8.519, 4.555, 19.415], [1.381, 2.877, 18.392], [7.479, 5.818, 16.163], [6.45, 9.737, 23.306], [6.455, 4.492, 23.307], [4.321, 2.999, 16.162], [6.493, 0.095, 19.493], [6.451, 8.264, 21.914], [1.39, 8.584, 15.15], [1.201, 1.902, 22.208], [0.845, 4.786, 18.806], [1.201, 8.593, 23.729], [8.2, 0.535, 23.683], [4.75, 7.97, 18.145], [10.016, 0.464, 19.696], [9.95, 9.739, 23.307], [2.953, 3.014, 21.922], [9.952, 3.014, 21.921], [8.199, 8.594, 23.726], [4.706, 3.345, 23.733], [3.279, 9.269, 17.836], [1.204, 6.903, 20.163], [8.708, 6.447, 17.592], [4.69, 6.629, 19.959], [4.699, 0.535, 23.679], [9.952, 8.264, 21.917], [2.952, 8.266, 21.917], [0.611, 0.524, 14.34], [8.202, 7.152, 22.202], [2.744, 5.719, 19.592], [1.123, 9.913, 19.52], [4.701, 7.153, 22.202], [2.953, 4.488, 23.309], [0.983, 1.976, 20.11], [1.203, 5.784, 23.677], [4.763, 1.418, 19.95], [6.666, 5.674, 19.59], [8.171, 7.02, 20.103], [4.912, 9.336, 19.776], [1.583, 7.164, 16.514], [8.636, 10.019, 16.161], [8.203, 3.345, 23.733], [0.242, 7.686, 17.869], [9.949, 5.736, 21.721], [8.457, 9.748, 19.268], [8.202, 1.902, 22.208], [3.031, 6.69, 17.9], [1.202, 3.342, 23.736], [2.945, 0.487, 21.722], [6.142, 6.374, 17.796], [2.952, 5.737, 21.722], [9.948, 0.486, 21.723], [3.075, 10.41, 19.446], [4.702, 8.593, 23.73], [6.449, 0.487, 21.722], [7.881, 2.929, 18.47], [8.072, 1.643, 20.099], [1.199, 0.534, 23.681], [6.454, 5.737, 21.719], [6.455, 3.015, 21.919], [2.951, 9.74, 23.307], [1.842, 2.418, 11.489], [4.786, 7.764, 15.904], [7.474, 3.826, 16.703], [7.587, 7.67, 15.04], [2.892, 1.461, 18.161], [8.432, 2.013, 14.804], [6.422, 1.442, 17.902], [6.344, 3.011, 14.882], [9.776, 1.836, 18.069], [8.761, 8.547, 17.58], [2.465, 3.603, 15.191], [5.327, 0.956, 14.386], [9.679, 2.035, 13.237], [8.634, 7.336, 13.236], [9.943, 1.154, 16.035], [6.411, 3.677, 12.791], [6.45, 9.511, 15.535], [8.477, 8.511, 11.604], [3.068, 5.662, 15.453], [8.695, 5.102, 14.65]]}, "structure_after_r2SCAN": {"cell_angstrom": [10.5, 10.5, 29.0], "elements": "O O O O O O O O O O Si O O Si O Si O Si Si Si O O Si O Si Si O O O O O O O O O Si Si Si Si O O O O Si Si Si Si O O O O O O Si O Si Si Si O Si Si O O O Si O O O O O O O Hf O O Hf O O O Hf Hf O Hf O Hf Hf Hf Hf O Hf O O Hf O O O Hf Hf Hf O O O O O O O O O O O O Hf Hf O Hf Hf O O O Hf O O Hf O O O O O Hf O O O O O O Hf O O Hf O O O O Hf In O O O O O O Ho O In In O In In In O Ho O O O", "tags": "00000010100110011001011100111000000101111111001101010010101110101011111111121122221111221121212211222221111222121122121111112121212212212211222211111111111111111111", "positions_angstrom": [[5.554, 1.892, 6.24], [6.562, 4.452, 5.732], [10.26, 9.547, 7.677], [0.335, 1.472, 8.796], [4.855, 10.169, 7.604], [3.696, 0.195, 5.264], [8.48, 4.405, 11.8], [0.95, 10.071, 5.35], [1.153, 8.8, 12.416], [6.982, 8.707, 7.705], [5.445, 3.518, 6.534], [4.137, 6.597, 13.379], [4.382, 0.18, 11.875], [2.313, 3.588, 6.168], [0.058, 5.784, 7.943], [3.623, 7.179, 9.7], [6.632, 6.172, 12.505], [0.138, 5.9, 6.328], [1.889, 1.726, 8.4], [4.061, 5.876, 14.844], [4.656, 7.613, 8.51], [2.461, 6.139, 9.192], [1.327, 8.614, 10.858], [0.168, 5.045, 10.297], [2.177, 0.62, 5.724], [10.296, 10.442, 9.006], [8.341, 3.873, 9.306], [2.974, 9.64, 13.984], [10.173, 2.757, 11.103], [8.821, 9.131, 5.647], [3.919, 3.954, 6.076], [5.776, 3.847, 8.124], [0.394, 7.495, 5.979], [2.238, 0.575, 7.332], [6.264, 9.827, 5.464], [5.754, 9.909, 11.528], [7.304, 8.705, 6.092], [3.744, 0.429, 13.372], [0.817, 6.129, 9.332], [0.237, 5.425, 15.894], [8.908, 10.334, 9.833], [6.336, 4.98, 10.374], [2.86, 8.441, 10.369], [5.212, 7.012, 12.31], [7.601, 5.665, 6.174], [6.919, 4.729, 8.928], [8.663, 10.206, 11.481], [5.346, 4.863, 14.947], [7.612, 5.646, 7.796], [4.574, 6.667, 10.883], [9.173, 5.46, 5.728], [9.75, 0.662, 12.22], [2.057, 3.175, 7.715], [10.387, 9.056, 6.135], [0.907, 10.044, 10.18], [5.102, 0.3, 6.12], [6.848, 4.639, 11.889], [5.566, 8.991, 8.47], [2.621, 1.637, 13.13], [1.372, 9.243, 14.022], [9.442, 4.029, 10.482], [7.103, 7.134, 5.637], [5.722, 8.559, 12.508], [1.957, 2.213, 5.301], [10.056, 5.103, 14.482], [1.336, 4.87, 5.818], [5.778, 9.425, 9.993], [10.045, 6.346, 13.436], [0.249, 3.73, 13.811], [0.446, 7.541, 10.039], [2.587, 1.669, 9.85], [7.117, 0.248, 11.776], [4.058, 1.946, 17.937], [0.546, 2.23, 16.169], [5.804, 8.616, 17.513], [0.601, 6.492, 21.979], [2.612, 3.195, 18.681], [5.488, 3.141, 18.838], [7.6, 5.126, 23.454], [9.351, 3.827, 23.083], [4.103, 1.243, 21.982], [4.103, 5.123, 23.451], [9.337, 5.57, 19.147], [7.941, 3.916, 19.166], [0.8, 2.253, 18.15], [7.048, 5.262, 16.029], [5.849, 9.076, 23.081], [5.853, 3.83, 23.082], [3.866, 2.46, 15.983], [5.902, -0.529, 19.287], [5.849, 7.603, 21.689], [1.154, 8.021, 15.01], [0.6, 1.241, 21.983], [0.253, 4.129, 18.687], [0.599, 7.932, 23.504], [7.598, -0.126, 23.458], [4.202, 7.274, 17.988], [9.453, -0.195, 19.463], [9.348, 9.077, 23.082], [2.352, 2.353, 21.697], [9.351, 2.353, 21.695], [7.598, 7.933, 23.501], [4.104, 2.683, 23.508], [2.524, 8.465, 17.696], [0.641, 6.281, 19.907], [8.274, 5.908, 17.414], [4.113, 5.966, 19.758], [4.097, -0.126, 23.453], [9.351, 7.603, 21.692], [2.35, 7.604, 21.691], [0.457, -0.029, 14.443], [7.6, 6.491, 21.976], [2.141, 5.015, 19.384], [0.579, 9.262, 19.517], [4.1, 6.492, 21.977], [2.352, 3.827, 23.084], [0.397, 1.322, 19.872], [0.601, 5.122, 23.452], [4.165, 0.784, 19.75], [6.083, 4.978, 19.414], [7.568, 6.347, 19.904], [4.273, 8.713, 19.541], [1.15, 7.059, 16.728], [8.027, 9.588, 15.825], [7.601, 2.684, 23.508], [-0.42, 7.488, 17.781], [9.348, 5.074, 21.496], [7.847, 9.131, 19.048], [7.601, 1.24, 21.983], [2.555, 5.914, 17.678], [0.6, 2.681, 23.511], [2.343, -0.175, 21.497], [5.677, 5.799, 17.646], [2.351, 5.076, 21.497], [9.346, -0.175, 21.498], [2.47, 9.8, 19.308], [4.1, 7.931, 23.505], [5.848, -0.175, 21.497], [7.347, 2.272, 18.231], [7.503, 1.013, 19.865], [0.598, -0.127, 23.456], [5.852, 5.075, 21.494], [5.853, 2.354, 21.694], [2.349, 9.078, 23.082], [1.284, 1.413, 11.407], [4.236, 7.191, 15.818], [6.98, 3.265, 16.49], [7.106, 7.249, 15.102], [2.318, 0.766, 17.904], [8.004, 1.714, 14.465], [5.852, 0.802, 17.674], [5.881, 2.589, 14.707], [9.233, 1.179, 17.788], [8.111, 8.044, 17.267], [2.044, 3.091, 14.981], [5.056, 0.543, 14.333], [9.113, 2.6, 13.028], [8.361, 7.374, 13.455], [9.42, 0.693, 15.633], [6.239, 3.433, 12.679], [5.824, 9.081, 15.438], [8.679, 8.673, 11.938], [2.717, 5.028, 14.895], [8.454, 4.716, 14.656]]}, "notes_on_the_results": {"known_limit": "Where our DFT code holds a lanthanide's 4f shell in the core, it uses pslibrary's PAW files with an added f projector. That projector was set by agreement with VASP, so a repeat in VASP isn't wholly independent. "}, "run_times": ["melt and quench of 2 cells with the learned potential PET-MAD, 64 runs (164 atoms): 1,989 to 6,169 s each on 4 vCPUs (AMD EPYC, Intel Xeon).", "r²SCAN relaxation in our DFT code, 128 runs (164 atoms): 141 to 1,187 s each on 16 vCPUs (AMD EPYC, Intel Xeon).", "HSE06 single point in our DFT code, 4 runs (164 atoms): 423 to 1,317 s each on 16 vCPUs (AMD EPYC, Intel Xeon)."]}